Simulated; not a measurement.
{"material": "amorphous Hf₅₅Al₄₅ oxide", "nominal_atomic_percent": {"Al": 16.22, "Hf": 19.82, "O": 63.96}, "how_its_cells_were_made": "The learned potential PET-MAD-S 1.6 cooled 6 melts of about 99 atoms (starting temperature 3800 to 4300 K) at 84 to 95 K/ps, with its pressure corrected to DFT's, to 45% of their starting temperature, and then to 300 K in a few ps. VASP, in r²SCAN+rVV10 without spin, then relaxed each glass's atoms and volume at 0 K. Springs kept the hot anions from pairing. So fast a quench leaves more disorder than a real glass has, and the composition may really crystallise or unmix.", "cell": "Number 6 of 6. One cell's values scatter about the glass's.", "atoms_in_the_cell": {"Al": 16, "Hf": 20, "O": 64}, "structure": {"method": "A learned potential's quench, last relaxed in r²SCAN+rVV10 by our DFT code.", "cubic_cell_side_angstrom": 10.562, "positions_angstrom": {"Al": [[1.23, 7.02, 6.03], [9.9, 9.65, 5.52], [9.92, 2.83, 9.26], [2.67, 7.69, 8.6], [7.37, 8.8, 6.91], [10.37, 2.01, 6.53], [7.77, 3.32, 4.46], [5.5, 8.26, 3.07], [6.83, 6.1, 4.99], [6.51, 0.73, 2.32], [2.46, 2.04, 5.86], [9.18, 10.18, 8.32], [9.4, 5.01, 6.94], [8.66, 5.53, 10.3], [9.99, 7.47, 8.6], [1.28, 1.71, 0.92]], "Hf": [[6.43, 5.54, 1.92], [4.08, 10.56, 4.38], [5.61, 0.48, 8.12], [2.84, 6.06, 2.99], [3.68, 3.0, 2.28], [7.2, 0.66, 5.24], [2.78, 2.69, 8.91], [8.83, 0.42, 0.59], [4.77, 3.68, 5.39], [3.51, 5.39, 9.93], [6.51, 3.19, 10.26], [4.43, 7.35, 6.27], [0.91, 9.14, 3.22], [6.33, 8.97, 10.35], [1.06, 8.53, 0.22], [10.41, 2.07, 3.52], [8.6, 7.89, 1.83], [9.85, 5.59, 3.77], [1.97, 10.3, 7.7], [3.65, 10.47, 0.88]], "O": [[4.92, 9.01, 1.49], [9.37, 1.14, 9.3], [7.48, 1.7, 3.45], [2.17, 6.94, 10.17], [2.68, 10.07, 3.06], [7.48, 9.79, 1.65], [1.05, 7.2, 7.79], [4.72, 1.1, 2.25], [3.03, 8.65, 7.09], [9.75, 7.18, 10.46], [7.62, 0.07, 7.34], [0.18, 9.3, 9.06], [0.71, 8.55, 5.25], [9.84, 3.39, 7.56], [10.13, 1.58, 1.54], [4.53, 3.67, 9.58], [5.55, 3.68, 1.53], [6.05, 8.91, 8.3], [1.57, 10.46, 0.85], [6.89, 7.37, 0.79], [8.2, 9.45, 5.26], [10.34, 0.08, 4.03], [6.84, 5.19, 10.4], [6.69, 4.66, 3.76], [9.25, 3.69, 3.49], [3.73, 2.07, 4.43], [3.06, 4.81, 1.31], [7.21, 1.58, 0.82], [3.78, 4.41, 3.74], [8.78, 3.74, 10.19], [2.71, 9.25, 9.57], [1.82, 7.74, 2.09], [2.56, 0.25, 5.8], [8.17, 9.56, 9.79], [7.02, 7.25, 3.43], [0.92, 2.54, 5.19], [5.35, 0.25, 6.09], [2.73, 6.57, 5.21], [10.55, 5.78, 5.77], [10.33, 0.15, 6.89], [6.06, 10.15, 3.7], [1.02, 5.27, 3.18], [1.68, 2.39, 2.53], [4.43, 8.45, 4.52], [3.1, 1.91, 0.42], [6.46, 2.7, 5.57], [8.62, 5.76, 1.77], [5.24, 5.56, 5.75], [3.51, 3.14, 6.81], [8.96, 1.98, 5.39], [9.82, 7.59, 3.39], [4.78, 6.63, 2.44], [9.11, 5.88, 8.45], [6.53, 7.51, 6.11], [3.57, 0.83, 8.29], [9.01, 8.45, 7.49], [10.07, 9.31, 1.51], [4.08, 6.64, 8.32], [1.43, 1.81, 7.51], [2.18, 4.57, 8.88], [0.94, 2.56, 9.97], [5.23, 0.09, 10.15], [6.46, 2.16, 8.59], [8.2, 5.05, 5.6]]}}, "density": {"method": "The volume that VASP's r²SCAN+rVV10 gave after the learned potential's quench.", "known_error": "It was 4% from the measured density (root mean square) in 45 oxide glasses and dense films.", "g_per_cm3": 7.08}, "thermal_conductivity": {"method": "Calculated by the harmonic theory of Allen and Feldman, in r²SCAN+rVV10 without spin, by our plane-wave PAW DFT code. That relaxed the cell's atoms again at its volume, to 0.003 eV/Å, and found its force constants by perturbation theory, at 500 eV and Γ. They were interpolated to 4×4×4 wavevectors, with the long-ranged forces of the Born charges. A mode's diffusivity sums its couplings to the others by the heat flux, and we gave that sum's delta function a Gaussian's standard deviation of 1.3 meV, which is four spacings of the lower half of the modes. The modes have Bose–Einstein statistics, and the structure is frozen at every temperature. Anharmonicity, the long free paths of sound waves, any electrons' heat and a film's interfaces are left out.", "known_error": "It usually reads low, and it failed its check on films. For about 55 bulk oxide glasses at room temperature, it gave a median 0.8 of the measured value, and 0.65 to 1.1 for eight in ten. About a quarter of those were measured as diffusivities, which we multiplied by our own heat capacities. For 19 oxide and nitride films the median was 0.8 too, but that range was 0.5 to 1.6, and it predicted the changes between one laboratory's films no better than assuming none. In–Zn and In–Ga–Zn oxides read 0.45 to 0.75, and no oxide of Hf or Zr could be checked. Other temperatures are nearly unchecked, and the cold values can be much lower still, as Si₃N₄'s was at 100 K.", "at_300_k_w_per_m_k": 0.855, "along_x_y_and_z_at_300_k_w_per_m_k": [0.801, 0.949, 0.816], "by_temperature_w_per_m_k": {"100 K": 0.359, "150 K": 0.532, "200 K": 0.671, "250 K": 0.777, "300 K": 0.855, "400 K": 0.956, "500 K": 1.01, "600 K": 1.05}}, "dielectric_response": {"method": "Perturbation theory in r²SCAN+rVV10 by our DFT code, on a shifted 2×2×2 mesh, with the ions' part from the harmonic modes at Γ. One soft mode can dominate that part in a cell.", "known_error": "These weren't themselves checked against measurements. In 356 oxide cells both constants were a median 2% above those of a method in VASP, whose static constant erred by about 25% against measured oxides. That one was 1.6 to 1.8 times too high for five of nine films with much La or Zr, and only 0.4 to 0.6 of the four highest measured constants, those of Nb₂O₅, SrTa₂O₆, LaLuO₃ and a bismuth borate.", "electronic_dielectric_constant": 3.74, "static_dielectric_constant": 15.4, "mean_born_charges_e": {"Al": 2.92, "Hf": 4.85, "O": -2.24}}, "run_times": ["r²SCAN+rVV10 relaxation, perturbation theory with a field and Allen–Feldman sums in our DFT code (100 atoms): 657 s on 16 vCPUs (AMD EPYC)."]}